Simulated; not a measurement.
{"material": "amorphous SiO₂/largely crystalline HfO₂ with an oxide layer of 75% Lu and 25% Ti", "family": "dipole layers between amorphous silica and largely crystalline hafnia", "design": {"dopant": "Lu", "codopant": "Ti", "share": 25}, "added_cations_1e14_per_cm2": {"Lu": 5.44, "Ti": 1.81}, "method": "Learned potentials made this structure. NEP89 quenched the two films, and PET-MAD relaxed them, and then, with every mass set to 25 u, melted the middle of the stack at 5000 K, held it at 3200 K for 4.5 ps, cooled it to 1400 K in 9 ps and then to 100 K, and relaxed it. r²SCAN at 500 eV (PAW, Γ point, dipole correction) then relaxed it for up to 12 steps, towards 0.12 eV/Å. Atoms tagged 0 stayed where the potentials put them, and those tagged 2 moved as one body. The undoped stacks' and crystalline oxides' values were calculated beforehand in the DFT code, with the same PAW files. A threshold shift is the vacuum step of a blank, which is the same stack with a layer of HfO₂, less this stack's.", "check_against_measurements": "This method missed its check: for six elements, differences between mean shifts were 0.32 V off, where 0.25 was allowed and predicting no change gives 0.44. That supports a large change's direction, and not its size. The other quantities are unchecked. No measured shift was compared for Lu. Measured with Ti alone, in other stacks: about +0.25 V for 1 nm of its oxide (Maeng et al., Applied Physics Letters 96, 082905, 2010).", "limits": "There is no silicon channel, gate metal or fixed charge, and the layer was put at the interface by hand. The potentials have no explicit long-range electrostatics. PET-MAD's energies favour large dipoles more than r²SCAN's do, so it probably exaggerates differences between layers. The slab's free faces can set its gap. The melt's height is fixed by an assumed volume for each oxide, which the added thickness mostly repeats.", "note": "This is one small glass. Its step scatters from glass to glass by 0.6 to 1.2 V, depending on the layer, so only the mean of many is a prediction. A state's shares are as the DFT code divides it among the atoms, and another division would give other shares.", "zero_of_the_shifts": "The blank only adds HfO₂ to HfO₂, which should shift nothing, yet its vacuum step lies 0.26 ± 0.05 V from that of the stack with no layer, for an unknown cause. So the zero of these shifts is unsure by about that much, and those from the blank were mostly more negative than the measured ones. This layer's mean shift is negative from the blank and positive from the stack with no layer, so the calculation doesn't show which way it moves a threshold.", "threshold_shift_of_all_cells_V": {"mean": -0.221, "standard_error": 0.071, "cells": 128, "mean_from_the_stack_with_no_layer": 0.044}, "r2SCAN": {"vacuum_step_hafnia_less_silica_eV": -1.884, "slab_gap_eV": 3.266, "highest_filled_state_shares": {"O": 0.9, "Si": 0.01, "Hf": 0.02, "Ti": 0.0, "Lu": 0.07}, "lowest_empty_state_shares": {"O": 0.21, "Si": 0.02, "Hf": 0.01, "Ti": 0.76, "Lu": 0.0}, "threshold_shift_V": 0.515, "largest_force_left_eV_per_angstrom": 0.322, "dopants": {"Lu": {"effective_coordination_number": 4.98, "oxygen_bond_angstrom": 2.195, "share_of_its_oxygens_on_Si": 0.42, "share_of_its_oxygens_on_Hf": 0.69}, "Ti": {"effective_coordination_number": 4.34, "oxygen_bond_angstrom": 1.869, "share_of_its_oxygens_on_Si": 0.6, "share_of_its_oxygens_on_Hf": 0.6}}, "Si_O_Si_bridges": 37, "oxygens_on_one_Si": 22, "O_O_bonds": 0}, "structure_from_the_learned_potentials": {"cell_angstrom": [10.5, 10.5, 29.0], "elements": "O O Si O O O O Si Si O O Si O O O Si O O Si Si Si O O Si O O O Si O O Si Si O O O O O Si Si O O O Si Si O O Si O O Si O O O O O O O O O Si O Si Si O O O O Si Si O O Si Hf O O O Hf Hf O O O Hf O Hf O Hf Hf O O Hf Hf O O O O Hf O O O O Hf Hf O Hf Hf O O O O O O O O O Hf Hf Hf Hf O O O O O Hf O O Hf O O O O Hf O O O Hf Hf O O O Hf O O O O O O Ti Lu O O O Lu Lu O O O Lu Lu Ti O O O Lu O", "tags": "100010111010110001101101111100110011101101010001000101011110010100001000112212121111212222222122211212122112112211121222122111111112122211221221111111111111111111111", "positions_angstrom": [[10.46, 5.246, 12.573], [0.514, 7.755, 8.019], [7.578, 5.099, 6.057], [5.448, 2.96, 7.411], [8.891, 3.578, 15.555], [6.96, 9.418, 5.84], [1.391, 7.05, 11.563], [6.824, 4.531, 13.084], [2.631, 0.554, 9.461], [1.35, 4.02, 5.473], [9.844, 2.512, 10.908], [0.034, 3.964, 6.457], [1.288, 1.448, 9.481], [2.462, 8.973, 12.884], [3.249, 5.728, 5.703], [6.077, 6.374, 8.311], [7.47, 6.648, 5.483], [10.049, 6.159, 9.956], [10.274, 1.259, 10.024], [3.808, 7.034, 6.467], [4.345, 3.994, 11.334], [5.704, 4.684, 11.948], [5.039, 7.69, 5.638], [0.054, 1.162, 18.287], [3.104, 5.052, 11.513], [2.51, 0.891, 13.59], [4.07, 2.696, 12.202], [5.44, 7.743, 10.716], [6.71, 7.757, 7.744], [0.316, 5.029, 7.649], [6.837, 10.036, 9.563], [3.238, 10.361, 12.532], [4.504, 6.445, 7.841], [2.979, 3.756, 7.544], [7.601, 3.08, 13.119], [2.969, 0.145, 10.967], [1.481, 0.339, 18.143], [4.164, 3.02, 8.368], [10.354, 6.51, 11.539], [7.871, 5.731, 13.108], [4.05, 3.232, 5.22], [2.076, 6.087, 9.266], [5.555, 2.891, 5.805], [10.008, 3.775, 16.705], [9.461, 0.794, 8.651], [3.743, 1.508, 8.777], [9.966, 0.881, 7.122], [8.112, 8.994, 9.701], [0.534, 10.145, 6.809], [2.902, 4.169, 5.953], [2.411, 9.718, 8.548], [6.117, 6.48, 9.901], [6.595, 4.036, 5.293], [3.856, 7.454, 10.796], [0.008, 2.388, 6.845], [0.16, 2.23, 16.97], [5.515, 9.144, 9.883], [2.284, 9.22, 15.525], [4.801, 10.28, 12.828], [0.559, 6.25, 8.66], [9.084, 4.483, 5.892], [2.311, 8.189, 14.256], [1.488, 8.949, 7.463], [4.556, 3.796, 9.735], [8.576, 0.774, 6.312], [6.12, 1.372, 5.63], [6.996, 5.216, 7.592], [7.029, 0.372, 6.566], [2.642, 6.42, 10.751], [2.605, 8.134, 6.577], [6.599, 0.377, 8.19], [6.583, 7.89, 6.12], [3.583, 2.542, 14.265], [3.314, 6.934, 14.35], [6.478, 5.516, 23.772], [1.559, 0.268, 21.966], [5.366, 6.41, 20.146], [2.67, 9.015, 22.248], [6.706, 2.877, 17.398], [9.335, 3.766, 21.767], [5.513, 4.587, 19.23], [7.003, 2.836, 15.458], [0.445, 4.995, 16.276], [7.318, 3.748, 19.03], [4.035, 2.018, 23.736], [7.55, 7.665, 13.552], [0.083, 0.265, 23.353], [4.089, 0.269, 21.772], [9.284, 2.018, 23.727], [2.672, 2.018, 22.256], [7.92, 5.515, 22.244], [9.282, 5.521, 23.723], [6.479, 9.011, 23.772], [2.868, 1.959, 20.151], [1.226, 2.016, 23.78], [5.334, 0.262, 23.357], [4.086, 3.765, 21.772], [5.465, 1.967, 14.51], [10.411, 9.946, 16.026], [6.805, 3.763, 21.965], [8.475, 10.105, 16.176], [5.333, 7.263, 23.35], [1.68, 4.223, 18.77], [5.333, 3.764, 23.358], [7.921, 2.015, 22.249], [10.47, 5.935, 19.952], [3.333, 5.724, 20.138], [1.556, 3.766, 21.966], [7.891, 8.944, 20.091], [9.044, 0.453, 18.1], [9.333, 7.265, 21.76], [6.806, 0.264, 21.962], [3.145, 1.96, 16.112], [10.197, 10.456, 11.046], [8.952, 7.212, 19.461], [0.081, 3.766, 23.355], [0.72, 8.087, 16.489], [2.67, 5.518, 22.25], [1.225, 5.518, 23.774], [9.337, 0.27, 21.765], [3.469, 4.487, 14.73], [4.084, 7.263, 21.766], [6.478, 2.012, 23.776], [7.114, 0.101, 19.224], [7.507, 2.027, 20.01], [7.603, 5.626, 20.171], [0.168, 3.927, 19.863], [5.505, 7.679, 18.805], [5.142, 0.295, 19.072], [0.864, 7.383, 14.556], [6.94, 9.578, 17.435], [0.081, 7.265, 23.347], [2.206, 7.272, 17.354], [1.552, 7.266, 21.955], [4.036, 9.014, 23.722], [7.92, 9.014, 22.242], [6.511, 7.563, 16.934], [10.38, 8.078, 18.39], [6.804, 7.265, 21.955], [1.227, 9.012, 23.772], [3.208, 0.178, 19.398], [9.285, 9.016, 23.717], [4.034, 5.518, 23.727], [6.012, 7.309, 14.868], [0.016, 1.951, 19.675], [1.058, 3.063, 14.075], [5.034, 6.052, 16.803], [4.714, 5.897, 15.109], [6.55, 0.807, 12.932], [8.217, 8.239, 15.523], [9.284, 4.003, 18.246], [6.131, 4.581, 14.598], [9.849, 3.269, 12.822], [1.768, 7.071, 19.313], [7.798, 1.015, 15.023], [7.244, 0.435, 10.884], [6.214, 7.823, 12.108], [3.584, 3.741, 19.323], [1.541, 0.848, 15.57], [8.768, 9.44, 11.331], [7.995, 9.652, 13.059], [7.968, 6.66, 17.814], [9.323, 7.693, 12.038], [1.455, 5.183, 14.403], [2.654, 8.933, 20.121]]}, "structure_after_r2SCAN": {"cell_angstrom": [10.5, 10.5, 29.0], "elements": "O O Si O O O O Si Si O O Si O O O Si O O Si Si Si O O Si O O O Si O O Si Si O O O O O Si Si O O O Si Si O O Si O O Si O O O O O O O O O Si O Si Si O O O O Si Si O O Si Hf O O O Hf Hf O O O Hf O Hf O Hf Hf O O Hf Hf O O O O Hf O O O O Hf Hf O Hf Hf O O O O O O O O O Hf Hf Hf Hf O O O O O Hf O O Hf O O O O Hf O O O Hf Hf O O O Hf O O O O O O Ti Lu O O O Lu Lu O O O Lu Lu Ti O O O Lu O", "tags": "100010111010110001101101111100110011101101010001000101011110010100001000112212121111212222222122211212122112112211121222122111111112122211221221111111111111111111111", "positions_angstrom": [[10.388, 5.168, 12.485], [0.514, 7.755, 8.019], [7.578, 5.099, 6.057], [5.448, 2.96, 7.411], [8.579, 3.565, 15.257], [6.96, 9.418, 5.84], [1.339, 7.031, 11.526], [6.613, 4.422, 12.932], [2.615, 0.564, 9.445], [1.35, 4.02, 5.473], [9.724, 2.415, 10.961], [0.034, 3.964, 6.457], [1.251, 1.425, 9.546], [2.16, 9.079, 12.741], [3.249, 5.728, 5.703], [6.077, 6.374, 8.311], [7.47, 6.648, 5.483], [10.025, 6.114, 9.92], [10.224, 1.207, 10.054], [3.808, 7.034, 6.467], [4.233, 4.028, 11.284], [5.488, 4.884, 11.89], [5.039, 7.69, 5.638], [-0.336, 0.975, 17.938], [2.924, 4.972, 11.436], [2.494, 0.939, 13.537], [4.102, 2.722, 12.188], [5.452, 7.695, 10.721], [6.71, 7.757, 7.744], [0.316, 5.029, 7.649], [6.811, 9.957, 9.518], [3.158, 10.331, 12.491], [4.504, 6.445, 7.841], [2.979, 3.756, 7.544], [7.226, 2.92, 12.828], [3.029, 0.206, 10.941], [1.113, 0.193, 17.75], [4.164, 3.02, 8.368], [10.326, 6.452, 11.489], [7.837, 5.451, 13.03], [4.05, 3.232, 5.22], [2.088, 6.143, 9.233], [5.555, 2.891, 5.805], [9.628, 3.679, 16.49], [9.461, 0.794, 8.651], [3.743, 1.508, 8.777], [9.966, 0.881, 7.122], [8.117, 8.958, 9.677], [0.534, 10.145, 6.809], [2.902, 4.169, 5.953], [2.411, 9.718, 8.548], [6.127, 6.449, 9.892], [6.595, 4.036, 5.293], [3.879, 7.371, 10.907], [0.008, 2.388, 6.845], [-0.219, 2.134, 16.698], [5.485, 9.075, 9.843], [1.997, 9.252, 15.364], [4.679, 10.05, 12.859], [0.559, 6.25, 8.66], [9.084, 4.483, 5.892], [2.11, 8.235, 14.095], [1.488, 8.949, 7.463], [4.545, 3.806, 9.721], [8.576, 0.774, 6.312], [6.12, 1.372, 5.63], [6.996, 5.216, 7.592], [7.029, 0.372, 6.566], [2.608, 6.411, 10.741], [2.605, 8.134, 6.577], [6.599, 0.377, 8.19], [6.583, 7.89, 6.12], [3.473, 2.588, 14.16], [3.292, 7.142, 14.11], [6.032, 5.286, 23.338], [1.113, 0.038, 21.532], [4.825, 6.058, 19.728], [2.224, 8.785, 21.814], [6.368, 2.556, 17.179], [8.889, 3.536, 21.334], [5.023, 4.254, 18.784], [6.722, 2.732, 15.302], [0.054, 4.919, 16.117], [6.88, 3.517, 18.808], [3.589, 1.788, 23.303], [7.66, 7.43, 13.49], [-0.363, 0.034, 22.92], [3.643, 0.039, 21.338], [8.838, 1.788, 23.294], [2.226, 1.788, 21.823], [7.474, 5.285, 21.81], [8.836, 5.29, 23.29], [6.033, 8.781, 23.339], [2.556, 1.813, 19.632], [0.78, 1.786, 23.346], [4.888, 0.032, 22.923], [3.64, 3.535, 21.339], [5.192, 1.756, 14.493], [10.147, 10.07, 15.557], [6.359, 3.533, 21.532], [8.221, 9.93, 15.602], [4.887, 7.033, 22.917], [1.213, 3.994, 18.337], [4.887, 3.534, 22.924], [7.475, 1.785, 21.816], [10.081, 5.708, 19.566], [2.876, 5.465, 19.634], [1.11, 3.536, 21.533], [7.485, 8.739, 19.638], [8.696, 0.246, 17.633], [8.887, 7.034, 21.327], [6.36, 0.034, 21.529], [2.916, 2.249, 16.173], [10.108, 10.37, 11.044], [8.584, 6.992, 19.091], [-0.365, 3.536, 22.922], [0.266, 8.133, 16.157], [2.224, 5.287, 21.817], [0.779, 5.288, 23.34], [8.891, 0.039, 21.332], [3.194, 4.548, 14.473], [3.638, 7.033, 21.333], [6.032, 1.782, 23.343], [6.799, -0.099, 18.724], [7.138, 1.741, 19.658], [7.139, 5.393, 19.772], [-0.179, 3.691, 19.548], [5.08, 7.448, 18.507], [4.807, 0.02, 18.628], [0.719, 7.339, 14.284], [6.647, 9.398, 16.882], [-0.365, 7.035, 22.914], [1.713, 7.087, 16.886], [1.106, 7.036, 21.522], [3.59, 8.784, 23.289], [7.474, 8.784, 21.809], [6.134, 7.4, 16.765], [9.972, 7.95, 18.067], [6.358, 7.035, 21.521], [0.781, 8.782, 23.339], [2.906, -0.036, 19.076], [8.839, 8.786, 23.284], [3.588, 5.288, 23.294], [6.046, 7.138, 14.709], [-0.396, 1.718, 19.348], [0.78, 2.95, 14.05], [4.601, 5.968, 16.466], [4.495, 5.915, 14.75], [6.373, 0.702, 12.857], [8.57, 7.922, 15.326], [8.835, 3.802, 17.98], [5.847, 4.422, 14.405], [9.523, 3.257, 12.844], [1.371, 6.834, 18.862], [7.642, 1.071, 14.714], [7.191, 0.3, 10.892], [6.357, 7.816, 12.03], [3.132, 3.313, 18.168], [1.288, 0.943, 15.405], [8.668, 9.38, 11.356], [7.934, 9.542, 13.224], [7.587, 6.411, 17.475], [9.266, 7.599, 11.997], [1.157, 5.13, 14.363], [2.228, 8.715, 19.708]]}, "run_times": ["melt and quench of 2 cells with the learned potential PET-MAD, 64 runs (165 atoms): 2,186 to 5,502 s each on 4 vCPUs (AMD EPYC, Intel Xeon).", "r²SCAN relaxation, 128 runs (165 atoms): 105 to 862 s each on 16 vCPUs (AMD EPYC, Intel Xeon).", "HSE06 single point, 4 runs (165 atoms): 472 to 562 s each on 16 vCPUs (AMD EPYC)."]}